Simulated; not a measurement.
{"formula": "PtAgZn2", "space_group": "P4/mmm", "property": "optical response and colour of a metal", "method": {"name": "r²SCAN", "program": "dft", "known_error": "In our tests on 21 metals, its reflectance near 633 nm missed the measured one by 4 percentage points in the median, but by 19 to 28 in copper, TiN and AuAl₂, and in an earlier test by 38 in VN."}, "notes": ["The spectrum is that of independent particles, without local fields or spin–orbit coupling. The free electrons' damping isn't calculated, but taken as 0.1 eV. The transitions between bands are smeared by 0.1 eV, and their lifetimes, which would smooth peaks and dips, are left out.", "A reflectance is a flat surface's at normal incidence, and the colour is that of its mirror reflection in daylight. They and ε are means over polarisations. The film is free-standing and has that mean ε, and the sunlight is AM1.5G. The sphere is far smaller than the wavelength, and a value for a range is a mean over photon energy.", "r²SCAN puts the filled d bands of Ag too high, so any transitions from them begin too low, in a true metal by some tenths of an eV.", "The lowest plasmon is taken as the first energy at which ε₁ rises through zero with an ε₂ under 2, or under 5 if that zero is sharp."], "caution": "The crystal's structure or ground state is in some doubt; see the notes after the results.", "values": {"unscreened_plasma_energy_of_free_electrons_eV": 7.34, "least_unscreened_plasma_energy_over_polarisations_eV": 6.65, "polarisation_of_plasmon_and_onset": "along c", "lowest_plasmon_eV": null, "interband_onset_eV": null, "reflectance_percent": {"450 nm": 49, "550 nm": 54, "633 nm": 66, "650 nm": 68}, "permittivity_at_633_nm": {"ε1": -9.4, "ε2": 9.7}, "interband_ε2": {"0.5 eV": 52, "0.75 eV": 27, "1 eV": 20, "1.25 eV": 16, "1.5 eV": 13, "2 eV": 8.7, "3 eV": 11, "5 eV": 6.2}, "plasmonic_quality_−ε1/ε2_at_633_nm": 0.97, "colour_CIELAB": {"L*": 79, "a*": 7, "b*": 7, "C*": 10}, "sunlight_absorbed_by_an_opaque_piece_percent": 31, "daylight_through_a_10_nm_film_percent": 41, "width_of_hyperbolic_range_eV": 0.0, "absorption_of_a_small_sphere_in_water_um2_per_um3": {"400 to 700 nm": 22, "700 to 1350 nm": 4.3}, "mean_interband_ε2_from_800_to_2500_nm": 22}, "structure": {"cell": {"a": 2.84, "c": 7.39}, "sites": [["Pt", "1a", 0, 0, 0], ["Ag", "1b", 0, 0, 0.5], ["Zn", "2h", 0.5, 0.5, 0.2345]], "relaxed_in": "r²SCAN", "starting_structure": "a calculated one from the Alexandria database"}, "ground_state": {"method": "r²SCAN", "program": "dft", "energy_above_hull_meV_per_atom": 51, "magnetic_order": "none"}, "notes_on_the_results": {"notes": ["The free electrons' plasma energy is 7.34 eV (6.7 across c and 8.6 along c). The plasmon is given for light polarised along c, where the crystal conducts best. That polarisation's ε₁ first rises through zero at 8.13 eV, but with an ε₂ of 3.0 that is too damped to count as a plasmon. With such a loss a zero counts only if its width is under a fifth of its energy, and this one's width is more than that energy. That polarisation has no plasmon up to 24 eV.", "Up to 8 eV, the mean ε₂ of the transitions between bands has a local peak of 12 at 3.1 eV. For light polarised along c, the ε₂ of the transitions between bands is already over 1 at 0.3 eV, the lowest energy that is looked at, so no onset is given.", "At 633 nm, by axis, ε is −5.6 + 11i across c and −17 + 7.1i along c. Depending on the polarisation, it reflects 57% across c and 84% along c, a contrast of 27 points.", "The absorption of a small sphere of it in water has no strong, clear peak between 0.5 and 5 eV, but rises to 82 μm² per μm³ by 5 eV. The sphere's plasmon needs ε₁ near −3.5 and a small ε₂.", "From 2.36 eV to 2.67 eV, ε₁ is negative for one polarisation and positive for another, and that is the widest of several such stretches. But to count as hyperbolic it has to be larger in size than ε₂ in both, and no such range is 0.05 eV wide. Within that stretch it comes nearest at 2.48 eV, where ε is 0.68 + 12i across c and −5.6 + 8.0i along c.", "The remaining notes are on the crystal's structure and ground state.", "Another structure of this formula, one built by analogy in space group Fm-3m, lies 13 meV per atom below the crystal."]}, "run_times": {"this_property": ["r²SCAN single point with independent-particle optics (4 atoms, 968 k-points, 484-point k-mesh for the optics, 56 bands, k·p interpolation between the k-points): 41 s on 4 vCPUs (Intel Xeon)."]}}